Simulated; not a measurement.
{"film": "amorphous In–Ga–Zn oxide (In:Ga:Zn = 2:1:2)", "defect": "one added H", "method": "Plane-wave PAW DFT in VASP 6.6.1, with the potentials In_d, Ga_d_GW, Zn, O and H, at 450 eV, in a periodic amorphous cell of about 72 metal atoms, made self-consistent at the one k-point (¼, ¼, ¼). Each run begins with a rough one in PBEsol, which in a charged cell gives a BRMIX warning, as it starts from neutral atoms. Every run is a single point at a structure that r²SCAN relaxed in our DFT code, in a cell that a learned potential had quenched. A defect's structure is a minimum from a search about one site. It needn't be the lowest there, nor its charge the stable one. The cell has one defect for about 100 O, and a uniform background cancels any charge. Its O are matched to the perfect film's by the least movement, which also names any vacant site, and a distance from the defect is from the nearest of that site and its H. r²SCAN and LAK are meta-GGAs, and HSE06 is a screened hybrid. A quadrupole coupling, as NMR sees it, is C_Q = eQV_zz/h, where V_zz is the largest principal value in size of the electric field gradient at the nucleus, with the atoms at rest and no spin. η is that tensor's asymmetry, from 0 to 1, and near 1 the sign of C_Q means little. Q is 2.85783 for ²H, −25.58 for ¹⁷O, 772 for ¹¹⁵In, 107 for ⁷¹Ga and 122 for ⁶⁷Zn, in mb (Pyykkö, Mol. Phys. 116, 1328, 2018), the last good to 8%. The cores are frozen, so their polarisation is left out. The atoms described are any H, any hydroxyl's O, the nearest metal to any H on metal and, where electrons are trapped, the nearby metal or pair of metals whose spheres gain most s electrons in r²SCAN. Beside an H, those must also match the metals that hold the electrons in our DFT code. If that leaves no O or no metal, the most changed one is added, which is that within 4 Å whose 1s level the defect moves most, up or down. In, Ga and Zn count as bonded to O within 2.65, 2.35 and 2.5 Å, and to H within 2.45, 2.2 and 2.25, and H to O within 1.3.", "film's_making": "The film is modelled by 7 cubic, periodic and stoichiometric cells of 161 atoms, with no surface and no hydrogen of their own. A learned potential cooled each from a melt, at 10 K/ps from 1,900 to 700 K, at no pressure. 1 more of this film's cells was dropped for beginning to crystallise. r²SCAN relaxed the cells to zero pressure, though a cube keeps a shear stress of about 1 GPa, and aged them: it put a vacancy (neutral, and +2) or a proton at each O, or a hydride beside each metal atom, relaxed, undid that and relaxed again, and kept any form that was over 0.04 eV lower with no O–O or metal–metal bond. A wider search can still find lower ones. A sputtered or ALD film isn't made so, and its structure may differ.", "known_errors": "Against PySCF's r²SCAN with all electrons in 11 small molecules, the gradients at In, Ga and Zn were on average 10 to 12% too small with the usual potentials, and 2 to 4% with semicore ones, which free the next s and p shells. With either they were about 4% too small at O, and 3% too large at H. In four cells of amorphous InGaZnO₄, semicore potentials raised In's by 10%, Ga's by 9% and Zn's by 4%. No value here is corrected for that. In five defects' cells with the usual potentials, a cutoff of 600 eV or four k-points moved an element's in r²SCAN by under 1% on average. No larger cell was tried, and no second code has repeated a film.", "lab_check": "Against seven measured couplings of Zn, Ga and O in crystalline oxides and hydroxides, r²SCAN's median miss was 20%, which misses our bar of 15%, LAK's 20% and HSE06's 18%. r²SCAN's were 20 to 26% too small at three Ga, 43% at the one Zn, and up to 17% too large at three O. With semicore potentials, which we tried afterwards, its median miss was 18%. We found none at In or H, or in a film.", "series": "Quadrupole couplings: added H atoms in amorphous In–Ga–Zn oxide (In:Ga:Zn = 2:1:2)", "cell": {"name": "cell 3, site 75", "atoms_with_no_defect": "In28 Ga14 Zn28 O91", "side_Å": 12.62, "film's_density_g/cm³": 6.03}, "charge": "+1", "hydrogen_is": "a hydroxyl", "atoms_within_4_Å_of_the_defect_or_described_below,_by_their_numbers_in_this_cell,_xyz_in_Å": "H 161: 0.00 0.00 0.00; O 154: 0.12 0.45 -0.86; O 75: -0.26 -1.00 1.47; Ga 31: 1.10 0.10 2.06; In 15: -1.95 -0.17 -1.49; Zn 53: 0.20 2.39 -0.54; O 103: 0.34 1.76 1.70; Ga 34: -0.02 -2.58 0.58; O 151: -1.23 -2.22 -0.88; Zn 52: 2.61 0.04 -1.20; O 109: 2.67 0.04 1.04; O 128: -2.94 0.55 0.27; In 22: -2.62 -0.43 2.14; O 80: -0.85 -0.55 -3.29; O 127: 1.71 -3.10 0.26; Zn 62: 0.66 0.77 -3.42; O 152: 1.17 2.53 -2.34; O 159: -1.45 3.43 -0.23; O 145: 2.25 -0.22 -3.13; Zn 61: -0.86 2.13 3.27; Ga 40: 1.46 3.28 1.75", "nuclei": [{"nucleus": "²H of atom 161", "is": "a hydroxyl's H", "neighbours_(and_how_many_O_each_metal_has)": "nearest O at 0.983 and 1.79 Å; its O has Zn at 1.97 Å (5 O), In at 2.25 Å (6 O)", "C_Q_MHz": {"r²SCAN": 0.236, "LAK": 0.235, "HSE06": 0.237}, "η": {"r²SCAN": 0.07, "LAK": 0.07, "HSE06": 0.07}}, {"nucleus": "¹⁷O of atom 154", "is": "a hydroxyl's O", "neighbours_(and_how_many_O_each_metal_has)": "Zn at 1.97 Å (5 O), In at 2.25 Å (6 O); H at 0.983 Å", "from_the_defect_Å": 0.98, "in_the_perfect_film": "Zn at 1.95 Å (5 O), Zn at 2.10 Å (5 O), Zn at 2.11 Å (5 O), In at 2.22 Å (6 O)", "moved_from_there_Å": 0.38, "in_the_perfect_film_in_r²SCAN": {"C_Q_MHz": -3.59, "η": 0.62}, "C_Q_MHz": {"r²SCAN": -4.76, "LAK": -5.05, "HSE06": -4.81}, "η": {"r²SCAN": 0.49, "LAK": 0.44, "HSE06": 0.52}}, {"nucleus": "⁶⁷Zn of atom 62", "is": "the most changed metal within 4 Å", "neighbours": "O at 1.89, 2.00, 2.01 and 2.13 Å; nearest metal Zn at 2.99 Å", "from_the_defect_Å": 3.56, "in_the_perfect_film": "O at 1.94, 2.04, 2.07, 2.11 and 2.24 Å; nearest metal Zn at 2.78 Å", "moved_from_there_Å": 0.2, "in_the_perfect_film_in_r²SCAN": {"C_Q_MHz": -11.7, "η": 0.89}, "C_Q_MHz": {"r²SCAN": 26.8, "LAK": 27.3, "HSE06": 27.1}, "η": {"r²SCAN": 0.36, "LAK": 0.35, "HSE06": 0.37}}], "other_atoms_within_4_Å": {"columns": "the atom (and its neighbours), its distance from the defect in Å, C_Q in MHz in the perfect film in r²SCAN, the same here in r²SCAN, LAK and HSE06, and η here in r²SCAN", "rows": ["O 75 (InGa2) 1.79 5.59 4.33 4.05 4.53 0.51", "Ga 31 (4 O) 2.34 -9.0 -10.4 -10.4 -10.8 0.50", "In 15 (6 O) 2.46 -188 -151 -151 -160 0.64", "Zn 53 (5 O) 2.46 20.6 18.9 19.2 19.1 0.43", "O 103 (Ga2Zn2) 2.47 2.60 2.54 2.40 2.63 0.82", "Ga 34 (4 O) 2.65 15.5 17.9 17.8 18.6 0.71", "O 151 (In2GaZn) 2.69 -1.86 2.53 2.41 2.63 0.62", "Zn 52 (4 O, was 5 O) 2.87 6.7 21.3 21.9 21.6 0.30", "O 109 (In2GaZn) 2.87 2.98 2.68 2.53 2.82 0.61", "O 128 (In3Zn) 3.00 3.24 1.95 1.72 2.11 0.67", "In 22 (6 O) 3.41 288 337 335 356 0.85", "O 80 (In2Zn2) 3.44 2.60 2.54 2.31 2.69 0.82", "O 127 (In2Ga, was In3Ga) 3.55 -4.50 -4.51 -4.27 -4.70 0.54", "O 152 (Ga2Zn2) 3.65 4.70 3.88 3.80 3.97 0.68", "O 159 (InZn3) 3.73 1.47 1.52 1.46 1.63 0.73", "O 145 (InZn2, was InZn3) 3.87 -4.07 4.62 -4.28 4.90 0.99", "Zn 61 (4 O) 3.99 10.7 9.7 9.9 9.8 0.53", "Ga 40 (4 O) 4.00 19.6 18.2 18.4 19.1 0.59"]}, "run_times": ["r²SCAN ground state, with core levels and field gradients, in VASP, 2 runs (161 to 162 atoms): 401 to 564 s each on 16 vCPUs (AMD EPYC, Intel Xeon).", "LAK ground state, with core levels and field gradients, in VASP (162 atoms): 966 s on 16 vCPUs (AMD EPYC).", "HSE06 ground state, with core levels and field gradients, in VASP (162 atoms): 2,976 s on 16 vCPUs (Intel Xeon)."]}